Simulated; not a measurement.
{"subject": "Diffusion of one Nb adatom on Ir(111)", "series": ["Adatoms on Ir(111), in which the adatom changes", "Nb adatoms on metals' close-packed faces, in which the substrate's metal changes"], "substrate": "The cell has Ir₆₄ and one adatom, in 10.84 × 10.84 Å at 60°, and is 22.1 Å high. It was cut from the fcc crystal (a = 3.834 Å in r²SCAN+rVV10), with close-packed rows along x, and its lowest 32 atoms are held. The clean slab was relaxed in each semilocal method, also from one random shake, which found nothing lower by over 0.02 eV. No other reconstruction was tried, whatever the real face does.", "method": {"r²SCAN+rVV10": "Plane-wave PAW in the DFT code, with a cutoff of 570 eV (the middle of a smooth one), 3 × 3 k-points centred on Γ, Gaussian smearing of 0.15 eV extrapolated to zero, and a dipole correction. Sites and saddles were run without spin, unless a test of each found a lower magnetic state. Each site and saddle is converged to 0.03 eV/Å on DFT's own forces, and each saddle's DFT curvature along its path is negative or nearly zero, unless a doubt says otherwise. Forces had an SCF tolerance of 1e-6 eV an atom, which is looser than the default. Each energy had the default, and the program's search for lower electronic states.", "PBEsol": "Converged in the same way at its own lattice constant (-0.1%), with a cutoff of 420 eV. Its points began at r²SCAN+rVV10's, and it had no search of its own for other sites or paths.", "RPBE": "Converged in the same way at its own lattice constant (+1.4%), with a cutoff of 420 eV. Its points began at r²SCAN+rVV10's, and it had no search of its own for other sites or paths.", "search": "The learned potential PET-MAD-S v1.6.0 and then PET-OMAD-S v1.0.0, corrected to this case's 12 r²SCAN+rVV10 points, proposed the structures. From 6 unlike places it found 2 sites and traced 2 paths between sites, and 4 exchanges with one surface atom, of which DFT followed the lowest if it came within about 0.6 eV of the hops. Every energy here is DFT's, but which sites a saddle joins, and the stability of each point in other directions, rest on that corrected potential. An exchange that DFT didn't follow can still end far below the adatom's lowest site.", "left_out": "The energies have no zero-point or thermal part, and no spin–orbit coupling. The cell is neutral, and the surface has no defects but those named."}, "known_errors": ["Against 87 measured barriers on flat faces, mostly of metals, r²SCAN+rVV10's median error is 26% (0.08 eV), more often too high than too low, which misses our mark of 20%. Between cases that share an adatom or a substrate and differ by over 0.1 eV, it has the right order in 169 of 186 pairs, with a mean error of 47% of the mean difference. The measurements have errors too, and those of different laboratories sometimes differ severalfold. On the 67 that all three have, the median errors are 25% in r²SCAN+rVV10, 26% in PBEsol and 19% in RPBE.", "Against 26 measured adsorption energies of metal atoms, nearly all on metals, r²SCAN+rVV10's median error is 26% (0.53 eV; always guessing the measured median gives 15%), and it binds too strongly in 21. That misses our mark of 10%.", "A harder search from other starts, begun on another potential, was made for 24 random cases of this sort. It changed none of 31 barriers by over 0.03 eV, and 2 more had a value in only one of the searches. Rearranged structures are only met by chance, and it met one over 0.1 eV below the usual search's lowest in 1 of those cases. In one its lowest site was 1.6 eV (20%) higher.", "In 15 random cases on flat metals, two more layers with a finer k-mesh and more vacuum changed barriers by a mean of 0.01 eV (2% of their mean size) and at most 0.03 eV, and adsorption energies by a mean of 0.04 eV (1% or less of their mean size) and at most 0.14 eV. In 1 case the larger cell gave no barrier. In one more the two cells' lowest sites were unlike structures, 2.8 eV apart.", "In 11 random cases on flat metals, a wider cell changed barriers by a mean of 0.01 eV (3% of their mean size) and at most 0.07 eV, and adsorption energies by a mean of 0.04 eV (1% of their mean size) and at most 0.11 eV. In one more the two cells' lowest sites were unlike structures, 1.1 eV apart."], "meanings": "An adsorption energy is from the clean slab and the free atom, and is negative where the atom binds. A barrier for hopping is the highest saddle on the lowest route that was found from the adatom's lowest site to a copy of it, less that site's energy. A structure counts as rearranged, and not as a site, if an atom of the slab has left its place, or if the adatom lies over 2 Å below where it would touch the slab from above (by covalent radii).", "energies_eV": {"barrier for hopping, in the easiest direction": {"r²SCAN+rVV10": 0.506, "PBEsol": 0.514, "RPBE": 0.485}, "adsorption energy": {"r²SCAN+rVV10": -7.089, "PBEsol": -7.789, "RPBE": -6.581}}, "agreement_between_methods": ["The barrier for hopping spans 0.029 eV among these 3 methods, or 6% of their mean size.", "The adsorption energy spans 1.208 eV among these 3 methods, or 17% of their mean size.", "They agree on the sign of each energy that more than one of them gives."], "rates_per_second": {"about": "At 25, 100, 250 and 400 °C, for crossing one copy of that saddle from the site that its barrier counts from, by transition-state theory with no tunnelling or recrossing. Every method takes r²SCAN+rVV10's prefactors, which treat the adatom alone, on a held slab, as a quantum harmonic oscillator. The prefactors haven't been checked against measurements, and an error of 0.1 eV in a barrier changes a rate 49-fold at 25 °C and 5.6-fold at 400 °C.", "hopping, in the easiest direction": {"prefactor": "3.1e12, 3.1e12, 3.1e12, 3.1e12 (from vibrations of 3.8, 3.8 and 8.3 THz at the site, and 4.8 and 8.1 THz across the saddle)", "r²SCAN+rVV10": "8.8e3, 4.6e5, 4.2e7, 5.1e8", "PBEsol": "6.4e3, 3.6e5, 3.5e7, 4.4e8", "RPBE": "2.0e4, 8.8e5, 6.6e7, 7.3e8", "fastest_over_slowest": "3.1, 2.5, 1.9, 1.6"}}, "routes_in_r²SCAN+rVV10": {"barrier for hopping, in the easiest direction": "Routes of this height span the whole plane. On the corrected potential one of them has 2 moves, of 1.6 and 1.6 Å, and advances by (1.4, 2.4) Å."}, "sites_and_saddles_in_r²SCAN+rVV10": {"lowest site": {"place": "an hcp hollow (above an atom of the second layer)", "nearest_neighbours_A": "3 Ir at 2.40", "height_over_the_clean_slab's_outermost_atom_A": 1.82, "most_displaced_atom_of_the_slab": "Ir, by 0.15 Å", "adatom's_Bader_charge_e": 1.2, "adatom's_Hirshfeld_moment_muB": 0.0, "change_in_the_work_function_eV": -1.23, "atoms_around_the_adatom_A": "Nb 0.00 0.00 0.00; Ir 1.44 0.83 -1.72; Ir -1.44 0.83 -1.72; Ir 0.00 -1.67 -1.72; Ir 0.00 3.16 -1.82; Ir -2.73 -1.58 -1.82; Ir 2.73 -1.58 -1.82; Ir 0.00 0.00 -3.99"}, "saddle of the hop": {"energy_over_the_lowest_site_eV": 0.506, "place": "a bridge", "nearest_neighbours_A": "2 Ir at 2.32", "height_over_the_clean_slab's_outermost_atom_A": 1.84, "most_displaced_atom_of_the_slab": "Ir, by 0.16 Å", "adatom's_Bader_charge_e": 1.19, "adatom's_Hirshfeld_moment_muB": 0.0, "change_in_the_work_function_eV": -1.23, "adatom's_rough_share_of_the_motion_along_the_path": 0.91, "atoms_around_the_adatom_A": "Nb 0.00 0.00 0.00; Ir 1.50 -0.10 -1.77; Ir -1.50 -0.10 -1.77; Ir 0.00 2.21 -1.70; Ir 0.00 -2.47 -1.76; Ir 2.74 2.26 -1.83; Ir -2.74 2.26 -1.83; Ir 0.00 -0.91 -4.01; Ir -2.73 -2.48 -1.85; Ir 2.73 -2.49 -1.85"}, "other site 1": {"energy_over_the_lowest_site_eV": 0.275, "place": "an fcc hollow (above no atom of the second layer)", "nearest_neighbours_A": "3 Ir at 2.40", "height_over_the_clean_slab's_outermost_atom_A": 1.89, "most_displaced_atom_of_the_slab": "Ir, by 0.16 Å", "adatom's_Bader_charge_e": 1.2, "adatom's_Hirshfeld_moment_muB": 0.0, "change_in_the_work_function_eV": -1.24, "atoms_around_the_adatom_A": "Nb 0.00 0.00 0.00; Ir 1.42 -0.82 -1.74; Ir 0.00 1.64 -1.74; Ir -1.42 -0.82 -1.74; Ir 2.74 1.58 -1.87; Ir 0.00 -3.16 -1.87; Ir -2.74 1.58 -1.87"}}, "clean_surface": {"work_function_eV": {"r²SCAN+rVV10": 5.57, "PBEsol": 5.57, "RPBE": 5.31}, "top_layer's_d_band_centre_from_the_Fermi_level_eV": {"r²SCAN+rVV10": {"Ir": -2.32}}}, "free_atom": {"moment_muB": {"r²SCAN+rVV10": 5.0, "PBEsol": 5.0, "RPBE": 5.0}, "has_fractional_occupations_in": ["PBEsol"]}, "run_times": ["r²SCAN+rVV10 relaxation of a bulk metal in the DFT code (1 atoms): 12 s on 8 vCPUs (AMD EPYC).", "r²SCAN+rVV10 relaxation of a clean slab (64 atoms): 551 s on 16 vCPUs (AMD EPYC).", "search for sites and paths on the learned potential PET-MAD-S v1.6.0 (65 atoms): 295 s on 8 vCPUs (AMD EPYC).", "r²SCAN+rVV10 single points that steer the search in the DFT code, 2 runs (65 atoms): 231 to 467 s each on 16 vCPUs (AMD EPYC, Intel Xeon).", "search for sites and paths on the learned potential PET-OMAD-S v1.0.0, corrected to the DFT points so far, 2 runs (65 atoms): 77 to 145 s each on 8 vCPUs (AMD EPYC, Intel Xeon).", "r²SCAN+rVV10 points that settle a minimum, and its search for lower states, in the DFT code, 2 runs (65 atoms): 672 to 1,012 s each on 16 vCPUs (AMD EPYC).", "r²SCAN+rVV10 points that settle a saddle, and its search for lower states, in the DFT code (65 atoms): 759 s on 16 vCPUs (AMD EPYC).", "r²SCAN+rVV10 single point of a clean slab, with the search for lower states, in the DFT code (64 atoms): 474 s on 16 vCPUs (AMD EPYC).", "r²SCAN+rVV10 states of a free atom in the DFT code (1 atoms): 95 s on 8 vCPUs (AMD EPYC).", "r²SCAN+rVV10 single points for the adatom's vibrations in the DFT code, 2 runs (65 atoms): 307 to 1,037 s each on 16 vCPUs (Intel Xeon).", "PBEsol relaxation of a bulk metal in the DFT code (1 atoms): 8 s on 8 vCPUs (AMD EPYC).", "PBEsol relaxation of a clean slab, 2 runs (64 atoms): 17 to 185 s each on 16 vCPUs (AMD EPYC).", "PBEsol single point of a clean slab, with the search for lower states, in the DFT code (64 atoms): 175 s on 16 vCPUs (AMD EPYC).", "PBEsol states of a free atom in the DFT code (1 atoms): 28 s on 8 vCPUs (AMD EPYC).", "PBEsol points that settle a minimum, and its search for lower states, in the DFT code, 2 runs (65 atoms): 239 to 313 s each on 16 vCPUs (Intel Xeon).", "PBEsol points that settle a saddle, and its search for lower states, in the DFT code (65 atoms): 361 s on 16 vCPUs (AMD EPYC).", "RPBE relaxation of a bulk metal in the DFT code (1 atoms): 9 s on 8 vCPUs (AMD EPYC).", "RPBE relaxation of a clean slab, 2 runs (64 atoms): 16 to 190 s each on 16 vCPUs (AMD EPYC).", "RPBE single point of a clean slab, with the search for lower states, in the DFT code (64 atoms): 210 s on 16 vCPUs (AMD EPYC).", "RPBE states of a free atom in the DFT code (1 atoms): 17 s on 8 vCPUs (AMD EPYC).", "RPBE points that settle a minimum, and its search for lower states, in the DFT code, 2 runs (65 atoms): 299 to 325 s each on 16 vCPUs (AMD EPYC, Intel Xeon).", "RPBE points that settle a saddle, and its search for lower states, in the DFT code (65 atoms): 417 s on 16 vCPUs (AMD EPYC)."]}